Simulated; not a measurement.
{"formula": "NpI4Cl", "space_group": "I4/m", "property": "relaxed structure and formation energy", "method": {"name": "r²SCAN+rVV10", "program": "dft", "known_error": "On compounds of Pa to Cm in our tests, with or without rVV10, it missed over 50 measured formation enthalpies by 0.07 to 0.08 eV per atom and 147 volumes by 2.2% on average."}, "notes": ["A learned potential took the relaxation's first steps, and DFT finished it. No distortion of lower symmetry was looked for, except any that an order of spins or orbitals brings, so the crystal may be unstable against one.", "The values with spin–orbit coupling rest on a further run, with no atom moved and the spins started along c. All the others leave it out. With Pa to Cm we haven't tested the coupling's effect on the formation energy against measurement, and it can differ much between functionals and between programs.", "The hull is built from a list of measured and predicted phases of these elements, in the same method. Most of those were relaxed by a learned potential and then loosely by DFT, which in a few left the potential's cell as it was.", "In our tests the cohesive energies of Th to Cm missed by up to 1 eV per atom.", "The formation energy is relative to α-Np, solid I₂ and Cl₂ molecules.", "Our list of phases has no other structure of this formula, so none was compared.", "A partly filled 5f shell has several states in r²SCAN, and a calculation can end in one that is up to 0.1 eV per atom above the lowest, with another gap and another ranking of the magnetic orders.", "The moments on neptunium are the spins alone, without the orbital moment, which opposes the spin and is usually as large or larger. The real moments on neptunium, and their order, may be quite different, or they may vanish.", "Neptunium has no stable isotope, so this crystal is radioactive.", "Its gap is called direct or indirect in the zone of the magnetic cell, which is twice as large as the crystal's primitive cell and folds its bands. r²SCAN puts the filled 5f levels of neptunium too high and the empty ones too low, so the real gap may be much wider than r²SCAN's, as it was by 1.5 to 2 eV in our tests of three dioxides.", "r²SCAN+rVV10 can choose the wrong magnetic order, or give one to a crystal that really has none."], "caution": "Some of these results are doubtful; see the notes after them.", "structure": {"cell": {"a": 9.559, "c": 5.367}, "sites": [["Np", "2a", 0, 0, 0], ["I", "8h", 0.0856, 0.2884, 0], ["Cl", "2b", 0, 0, 0.5]], "relaxed_in": "r²SCAN+rVV10", "before_relaxation": {"source": "a calculated one from the Alexandria database", "space_group": "I4/m", "cell": {"a": 10.615, "c": 5.325}, "sites": [["Np", "2a", 0, 0, 0], ["I", "8h", 0.0702, 0.2624, 0], ["Cl", "2b", 0, 0, 0.5]]}}, "values": {"formation_energy_eV_per_atom": -1.026, "energy_above_hull_meV_per_atom": 157, "cohesive_energy_eV_per_atom": 3.03, "band_gap_eV": 0.53, "gap_is_direct": true, "least_direct_gap_eV": 0.53, "density_g_per_cm3": 5.28, "volume_Å3_per_atom": 40.87, "magnetic_order": "antiferromagnetic", "kind_of_order_is_decided_in_this_method": false, "net_moment_μB_per_formula_unit": 0.0, "formation_energy_with_spin_orbit_eV_per_atom": -1.044, "band_gap_with_spin_orbit_eV": 0.58, "dimensions_of_bonding": 1, "is_polar": false, "nearest_neighbours_Å": {"Np–Cl": 2.68, "Np–I": 2.88}, "neighbours": {"Np": "2 Cl at 2.68 Å and 4 I at 2.88 Å [NpCl₂I₄ octahedron]", "I": "1 Np at 2.88 Å", "Cl": "2 Np at 2.68 Å (180° apart)"}, "lowest_mixture_of_other_formulas": [{"formula": "NpI3", "space_group": "P6_3/m", "share_of_atoms": 0.444, "formation_energy_eV_per_atom": -1.396, "structure_is_by_analogy": true}, {"formula": "I2", "share_of_atoms": 0.333}, {"formula": "NpCl3", "space_group": "P6_3/m", "share_of_atoms": 0.222, "formation_energy_eV_per_atom": -2.533, "structure_is_from": "the Materials Project"}], "energy_above_that_mixture_meV_per_atom": 157}, "notes_on_the_results": {"notes": ["Through its 4 I and 2 Cl, Np shares corners with 2 Np (Np–Cl–Np 180°).", "The strongest bonds, judged by their lengths, form chains, and the shortest contact between those is I–I at 4.09 Å.", "The magnetic order is undecided, since the lowest states are too close to rank with confidence.", "The gap depends on the order: in r²SCAN+rVV10 and on the same k-points, another state, with a net moment of 2.0 μB per formula unit, has a gap that is 0.11 eV narrower.", "In its magnetic order, a distortion strains the crystal by up to 0.4%, which is averaged out in the structure that is given.", "Spin–orbit coupling changes the gap by at most a third, and on average narrows the direct gaps by under a third of the least one, so the bands are taken not to be inverted by it."]}, "run_times": {"relaxation_and_ground_state": ["The learned potential PET-OMat, first guess at the structure, which DFT may not use (6 atoms): 6 s on 4 vCPUs (Intel Xeon).", "r²SCAN+rVV10 single point, 9 runs: from 42 s (6 atoms, 81 k-points, light settings) to 13 min (12 atoms, 48 k-points, spin-polarised, light settings) on 4 vCPUs (Intel Xeon), summing to 60 min.", "r²SCAN+rVV10 single point, 6 runs (12 atoms, spin-polarised, light settings): from 32 s (40 k-points) to 60 s (96 k-points) on 16 vCPUs (Intel Xeon), summing to 4.8 min.", "r²SCAN+rVV10 relaxation, with its SCF unconverged (6 atoms, 81 k-points, spin-polarised): 95 s on 16 vCPUs (Intel Xeon).", "r²SCAN+rVV10 relaxation, 7 runs (spin-polarised): from 97 s (12 atoms, 80 k-points, 2 steps) to 12 min (6 atoms, 81 k-points, 12 steps) on 16 vCPUs, summing to 40 min.", "r²SCAN+rVV10 single point with band energies, 3 runs (12 atoms, spin-polarised): from 53 s (80 k-points, bands at 33 k-points) to 2.0 min (24 k-points, bands at 12 k-points) on 16 vCPUs, summing to 3.9 min.", "r²SCAN+rVV10+SOC single point with band energies, 2 runs (12 atoms, 24 k-points): 6.6 min (bands at 12 k-points) and 21 min (with a search for the band edges over many further k-points) on 16 vCPUs (Intel Xeon).", "Together these used 25 vCPU-hours."]}}